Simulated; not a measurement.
{"formula": "CuZn2SnSe4", "space_group": "I-42m", "property": "plasma frequency and Fermi velocity", "method": {"name": "r²SCAN+rVV10", "program": "The DFT code and BoltzTraP2 26.3.1", "known_error": "In our tests on 28 metals, its plasma frequencies missed the measured ones by 13% in the median and were mostly too high, most of all in the magnets Fe and FeSn, at 1.7 and 2.6 times the measured."}, "notes": ["BoltzTraP2 interpolated the bands from 105 irreducible k-points. The sums over the Fermi surface are at 300 K, without spin–orbit coupling. The plasma frequency is Drude's, unscreened. All electrons are taken to have one mean free path λ, which isn't calculated. Correlations that make electrons heavier are left out."], "values": {"plasma_frequency_eV": 2.09, "rms_fermi_velocity_1e5_m_per_s": 3.32, "resistivity_times_mean_free_path_1e-16_ohm_m2": 38.9, "lowest_plasma_frequency_eV": 1.08, "highest_plasma_frequency_eV": 2.44, "resistivity_times_mean_free_path_along_best_axis_1e-16_ohm_m2": 28.8, "resistivity_times_mean_free_path_along_worst_axis_1e-16_ohm_m2": 127}, "structure": {"cell": {"a": 5.761, "c": 11.641}, "sites": [["Cu", "2a", 0, 0, 0], ["Zn", "4d", 0, 0.5, 0.25], ["Sn", "2b", 0, 0, 0.5], ["Se", "8i", 0.2237, 0.2237, 0.1322]], "relaxed_in": "r²SCAN+rVV10", "starting_structure": "a calculated one from the Alexandria database"}, "ground_state": {"method": "r²SCAN+rVV10", "program": "dft", "energy_above_hull_meV_per_atom": 106, "magnetic_order": "none"}, "notes_on_the_results": {"notes": ["The plasma frequency is 2.44 eV in the ab plane and 1.08 along c, with a root mean square of 2.09. On their own k-mesh, these sums have 0.37 states per eV and atom at the Fermi level.", "The resistivity times λ is 28.8 × 10⁻¹⁶ Ω m² in the ab plane and 127 along c, with a harmonic mean of 38.9."]}, "run_times": {"this_property": ["r²SCAN+rVV10 single point with band energies (8 atoms, 245 k-points, bands at 46 k-points): 27 s on 4 vCPUs (Intel Xeon).", "r²SCAN+rVV10 single point with band energies, 2 runs (8 atoms, 245 k-points): 12 s (bands at 105 k-points) and 24 s (bands at 320 k-points) on 16 vCPUs.", "BoltzTraP2, band interpolation and Boltzmann transport, 2 runs (8 atoms, 1 band): 2 s (46 irreducible k-points) and 2 s (105 irreducible k-points) on 4 vCPUs (AMD EPYC).", "Together these used 12 vCPU-minutes."]}}